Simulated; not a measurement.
{"formula": "Zr5Ga2Al", "space_group": "I4/mcm", "property": "orbital make-up of the electronic states", "method": {"name": "r²SCAN, with Löwdin's projections of the states", "program": "our DFT code", "known_error": "In our tests on 61 crystals, our DFT code and VASP agreed within 0.05 eV on a centre and 1 point on a share nine times in ten, but another choice of orbitals often changes a share by 10 to 60% of itself, and typically moves a centre by 0.1 eV, or by 0.3 for an early metal's d and 0.7 for a metal's p."}, "notes": ["Our DFT code projects the states on free atoms' orbitals, made orthogonal by Löwdin's method, and our own script averages over energy, so counts and shares are approximate.", "A shell's centre is the mean energy of the middle 80% of its filled states, over all its element's atoms, and its marks are the means around their 10% and 90% points. Its count includes its share of the bonds, so a formally empty shell has one too.", "Energies are from the Fermi level, and states are counted down to −17 eV. A shell may have gaps between its marks, so its centre is a mean and needn't be a level. Weight in a distant band can pull a mark far out, and the centre too.", "Densities of states are of both spins, and are converged to about 5%, except beside narrow peaks and in dips. Those at the Fermi level are averaged over about 0.1 eV, so beside a steep edge they take in its tail.", "The rest of the states lies in shells that aren't named, such as most elements' outer s, or in no orbital, as between the atoms. Most metals' empty p shells aren't projected on, so their neighbours' counts and shares take in part of that weight.", "The remaining notes are on the crystal's structure and ground state.", "r²SCAN can give a metal moments that are too large, or that the real one lacks, and can choose the wrong order."], "structure": {"cell": {"a": 7.235, "c": 12.665}, "sites": [["Zr", "4c", 0, 0, 0], ["Zr", "16l", 0.168, 0.668, 0.1499], ["Ga", "8h", 0.3718, 0.8718, 0], ["Al", "4a", 0, 0, 0.25]], "relaxed_in": "r²SCAN", "starting_structure": "a calculated one from the Alexandria database"}, "values": {"filled_shells": {"Zr 4d": {"electrons_per_atom": 3.0, "centre_eV": -1.37, "lower_mark_eV": -4.2, "upper_mark_eV": -0.3}, "Ga 4s": {"electrons_per_atom": 1.1, "centre_eV": -6.52, "lower_mark_eV": -8.0, "upper_mark_eV": -3.5}, "Ga 4p": {"electrons_per_atom": 2.4, "centre_eV": -2.07, "lower_mark_eV": -5.0, "upper_mark_eV": -0.6}, "Al 3p": {"electrons_per_atom": 2.5, "centre_eV": -1.7, "lower_mark_eV": -3.5, "upper_mark_eV": -0.6}}, "states_at_the_fermi_level_per_eV_per_atom": 0.71, "mean_states_per_eV_per_atom_in_ranges_from_the_fermi_level": {"−1.5 to 0 eV": 1.12, "−0.3 to 0 eV": 0.76, "0 to 0.3 eV": 0.71, "0 to 1.5 eV": 0.63}, "shares_at_the_fermi_level_percent": {"Zr 4d": 79, "Ga 4p": 10, "Al 3p": 4, "Ga 4s": 1, "the rest": 6}, "states_at_the_fermi_level_per_eV_per_atom_of_its_element": {"Zr 4d": 0.91, "Ga 4s": 0.019, "Ga 4p": 0.28, "Al 3p": 0.23}}, "ground_state": {"method": "r²SCAN", "program": "our DFT code", "energy_above_hull_meV_per_atom": 53, "magnetic_order": "ferromagnetic"}, "notes_on_the_results": {"notes": ["Within 1.5 eV of the Fermi level the density of states, per eV and atom and averaged over about 0.1 eV, is highest (1.58) at −0.80 eV. It stays above half of that from −1.78 to −0.28 eV, which reaches beyond those 1.5 eV. Within 1.5 eV of the Fermi level it is lowest (0.40) at the upper end of that range."]}, "run_times": {"this_property": ["Our DFT code, r²SCAN single point with density of states (16 atoms, 6×6×6 k-mesh, 11×11×11 k-mesh for the density of states, spin-polarised): 54 s on 16 vCPUs (AMD EPYC)."]}}